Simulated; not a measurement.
{"formula": "LiCrGeS3", "space_group": "P2_1/m", "property": "refractive index and optical absorption", "method": {"name": "r²SCAN+rVV10 by independent particles, moved to HSE06's gap, without excitons, local fields, phonons or spin–orbit coupling", "program": "dft", "known_error": "We have no test on magnets, and in our tests on 54 other crystals with direct gaps over 1.2 eV, it missed the refractive index measured below the gap by 3% on average."}, "notes": ["In a magnet one shift for all transitions is crude, and those within an ion's own shell, which colour many such crystals, are missing. Local fields would lower the index and the absorption most for light polarised perpendicular to its layers. In our tests on four layered semiconductors, that index less the one within the layers was 0.2 to 0.6 too high, so a large birefringence may be half the real one, and a small one many times too small or of the wrong sign.", "HSE06 can open a false gap in a magnetic chalcogenide, pnictide or intermetallic compound of V, Cr, Fe, Co or Ni that is really a metal, or make a real gap far too wide: in one of our tests three times the measured one.", "The onsets share the error of HSE06's gap. In our tests on 44 magnetic insulators of 3d metals, HSE06 missed the measured gap, mostly an edge of absorption, by 0.7 eV on average, and was usually too wide.", "The remaining notes are on the crystal's structure and ground state.", "Without a U, the gap in r²SCAN+rVV10 of a compound with moments on an open d shell can be several times too narrow.", "r²SCAN+rVV10 can choose the wrong magnetic order, or give one to a crystal that really has none."], "structure": {"cell": {"a": 5.995, "b": 3.53, "c": 10.319, "beta": 101.71}, "sites": [["Li", "2e", 0.052, 0.25, 0.1527], ["Cr", "2e", 0.5491, 0.25, 0.1432], ["Ge", "2e", 0.3589, 0.25, 0.5633], ["S", "2e", 0.2527, 0.25, 0.9479], ["S", "2e", 0.6431, 0.25, 0.7606], ["S", "2e", 0.8356, 0.25, 0.3482]], "relaxed_in": "r²SCAN+rVV10", "starting_structure": "a calculated one from the Open Quantum Materials Database"}, "values": {"refractive_index_at_long_wavelengths": 2.94, "electronic_permittivity": 8.65, "refractive_index_at_589_nm": 3.24, "refractive_index_at_589_nm_by_polarisation": {"at 36° from c": 2.85, "at 25° from a": 3.09, "along b": 3.72}, "birefringence_at_long_wavelengths": 0.369, "birefringence_at_589_nm": 0.872, "abbe_number": null, "onset_of_direct_absorption_at_1_per_μm_eV": 1.79, "onset_above_band_gap_eV": 0.13, "onset_of_direct_absorption_at_10_per_μm_eV": 2.04, "direct_absorption_at_589_nm_per_μm": 10, "efficiency_of_an_ideal_solar_cell_0.5_μm_thick_by_direct_absorption_percent": 24.6}, "ground_state": {"method": "r²SCAN+rVV10", "program": "dft", "energy_above_hull_meV_per_atom": 17, "magnetic_order": "antiferromagnetic"}, "notes_on_the_results": {"notes": ["Every transition is moved up by 0.51 eV, which makes the least direct gap 1.79 eV, as in HSE06. The band gap in HSE06 is 1.66 eV, and without phonons nothing is absorbed between the two.", "The transition across r²SCAN+rVV10's least direct gap is weak: its Kane energy 2|p|²/m is 0.11 eV, as a mean over polarisations. The first transition at that point whose mean Kane energy is 1 eV or more lies 1.25 eV higher.", "The polarisations' onsets lie close together: their spread, from where one reaches 1 per μm to where all do, is 0.06 eV.", "Up to 9 eV, the mean ε₂, smoothed by 0.1 eV, has peaks of 2.7 at 2.1 eV, 7.8 at 3.1 eV, 11 at 4.1 eV and 10 at 5.4 eV.", "Light of 589 nm lies above the direct gap, so the index there is the real part of a complex one, which we haven't tested and which can change fast with the wavelength. The mean index doesn't rise from 656 nm to 486, where it is 3.48 and 3.47, so it has no Abbe number.", "Sunlight (AM1.5G) offers 23.7 mA/cm² above the band gap of 1.66 eV, of which a film 500 nm thick on a mirror, with no reflection at its front, absorbs 19.7 by direct transitions. With only the radiative loss of a perfect absorber with that gap, a film's efficiency would be 24.6%."]}, "run_times": {"this_property": ["HSE06 single point with band energies (24 atoms, 18 k-points, bands at 10 k-points, spin-polarised): 78 s on 16 vCPUs (Intel Xeon).", "r²SCAN+rVV10 single point with independent-particle optics (24 atoms, 112 k-points, 56-point k-mesh for the optics, 203 bands, k·p interpolation between the k-points, spin-polarised): 70 s on 16 vCPUs (Intel Xeon).", "r²SCAN+rVV10 single point with independent-particle optics (24 atoms, 112 k-points, 1 k-point for the optics, 53 empty bands, spin-polarised): 58 s on 16 vCPUs (Intel Xeon).", "Together these used 55 vCPU-minutes."]}}